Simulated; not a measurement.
{"formula": "SrBiCoRuO6", "space_group": "Pc", "property": "orbital make-up of the electronic states", "method": {"name": "r²SCAN+U (U = 2.3 eV on Co), with Löwdin's projections of the states", "program": "our DFT code", "known_error": "In our tests on eleven compounds of Cr to Ni, VASP's U, which acts on other orbitals than our DFT code's, gave the d states 1 to 9 points more of the valence edge, in one made the lowest empty state another band's, and moved the d states' centre up by up to 0.4 eV and the anion's p down by up to 0.6 in the five where those were compared, while another choice of orbitals often changes a share by 10 to 60% of itself."}, "notes": ["Our DFT code projects the states on free atoms' orbitals, made orthogonal by Löwdin's method, and our own script averages over energy, so counts and shares are approximate.", "A shell's centre is the mean energy of the middle 80% of its filled states, over all its element's atoms, and its marks are the means around their 10% and 90% points. Its count includes its share of the bonds, so a formally empty shell has one too.", "What a shell has below the lowest energy that is counted, as in the 2s bands of N, O and F, is left out, so its count can be short.", "Energies are from the valence-band top, and states are counted down to −12 eV, or −17 for Bi 6s. A shell may have gaps between its marks, so its centre is a mean and needn't be a level. Weight in a distant band can pull a mark far out, and the centre too.", "The U lowers the filled states of the shell that it acts on and raises the empty ones, so these figures depend on its size.", "The shares of the highest filled and the lowest empty state are means over any states that are degenerate with them. Those within 0.3 eV can differ, since a flatter band nearby can outweigh that state.", "The rest of the states lies in shells that aren't named, such as most elements' outer s, or in no orbital, as between the atoms. Most metals' empty p shells aren't projected on, so their neighbours' counts and shares take in part of that weight.", "The empty d shell of Sr is projected on for the shares, and not for the counts.", "The d shell of Sr is wide enough to take in part of the neighbours' states, so its weight in the filled states can be too high.", "These states are calculated without spin–orbit coupling, which would split Bi 6p.", "The remaining notes are on the crystal's structure and ground state.", "The magnetic orders were compared without spin–orbit coupling, which is strong on Ru, and can change which is lowest.", "r²SCAN+U can choose the wrong magnetic order, or give one to a crystal that really has none."], "caution": "The crystal's structure or ground state is in some doubt; see the notes after the results.", "values": {"filled_shells": {"Bi 6s": {"electrons_per_atom": 1.8, "centre_eV": -8.97, "lower_mark_eV": -10.2, "upper_mark_eV": -2.1}, "Bi 6p": {"electrons_per_atom": 1.3, "centre_eV": -4.05, "lower_mark_eV": -6.3, "upper_mark_eV": -1.3}, "Co 3d": {"electrons_per_atom": 7.1, "centre_eV": -3.06, "lower_mark_eV": -5.7, "upper_mark_eV": -0.6}, "Ru 4d": {"electrons_per_atom": 5.6, "centre_eV": -4.22, "lower_mark_eV": -6.5, "upper_mark_eV": -0.4}, "O 2p": {"electrons_per_atom": 5.0, "centre_eV": -3.24, "lower_mark_eV": -6.0, "upper_mark_eV": -1.0}}, "shares_within_0.3_eV_of_the_valence_band_top_percent": {"O 2p": 52, "Ru 4d": 26, "Co 3d": 14, "Bi 6s": 3, "Bi 6p": 2, "Sr 4d": 1, "the rest": 2}, "shares_within_0.3_eV_of_the_conduction_band_bottom_percent": {"Ru 4d": 58, "O 2p": 30, "Co 3d": 4, "Bi 6p": 3, "Sr 4d": 1, "the rest": 3}, "shares_of_the_highest_filled_state_percent": {"O 2p": 52, "Ru 4d": 24, "Co 3d": 16, "Bi 6s": 5, "Sr 4d": 1, "Bi 6p": 1, "the rest": 3}, "shares_of_the_lowest_empty_state_percent": {"Ru 4d": 54, "O 2p": 23, "Co 3d": 13, "Bi 6p": 5, "Sr 4d": 1, "the rest": 3}}, "structure": {"cell": {"a": 5.672, "b": 5.564, "c": 9.691, "beta": 125.78}, "sites": [["Sr", "2a", 0, 0.2363, 0], ["Bi", "2a", 0.484, 0.2022, 0.4968], ["Co", "2a", 0.7478, 0.2644, 0.2493], ["Ru", "2a", 0.2445, 0.2584, 0.7467], ["O", "2a", 0.0314, 0.4689, 0.7906], ["O", "2a", 0.074, 0.0316, 0.2872], ["O", "2a", 0.4375, 0.4849, 0.2229], ["O", "2a", 0.4717, 0.0332, 0.7007], ["O", "2a", 0.559, 0.1964, 0.9913], ["O", "2a", 0.9258, 0.2382, 0.5075]], "relaxed_in": "r²SCAN+U (U = 2.3 eV on Co)", "starting_structure": "a calculated one from the Materials Project"}, "ground_state": {"method": "r²SCAN+U", "program": "our DFT code", "energy_above_hull_meV_per_atom": 10, "magnetic_order": "antiferromagnetic"}, "notes_on_the_results": {"notes": ["The remaining notes are on the crystal's structure and ground state.", "The crystal's relaxation moved far from the starting structure.", "The electrons with a U may settle in several states, and this is the lowest that a search found in this cell.", "The crystal has moments on Ru, which has no U, and in our tests on such compounds the gap in r²SCAN+U was typically a third of HSE06's."]}, "run_times": {"this_property": ["Our DFT code, r²SCAN+U single point with density of states, 2 runs (20 atoms, 100 k-points, 700-point k-mesh for the density of states, spin-polarised): 5.6 min each on 16 vCPUs (AMD EPYC).", "Of these, the runs added for the analysis of the shells (methods run: r²SCAN+U) used 89 vCPU-minutes.", "Of these, the runs added for the analysis of the band edges (methods run: r²SCAN+U) used 89 vCPU-minutes.", "A calculation may also rest on runs that weren't added for it."]}}